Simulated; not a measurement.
{"formula": "CoMoTeO6", "space_group": "P2_12_12", "property": "pair of antisites", "of": {"defect": "Co and Te on each other's sites", "charge": 0}, "method": {"name": "r²SCAN+U+rVV10 (U = 2.3 eV on Co and 2.7 eV on Mo) supercell, relaxed in a fixed cell", "program": "dft", "known_error": "It wasn't checked against measurement; in our tests larger cells changed it by up to 0.52 eV, and may change it by more where the two atoms aren't neighbours or leave their sites."}, "notes": ["Two nearby atoms of unlike elements, from among Co, Mo and Te, were exchanged in an antiferromagnetic supercell of 72 atoms that repeats every 10.2 Å, and all atoms were relaxed in the fixed cell.", "Only the neutral defect was calculated, though in a crystal with a gap a charged one may cost less.", "The values leave out spin–orbit coupling.", "The remaining notes are on the crystal's structure and ground state.", "In our tests on oxides, the gap in r²SCAN with a U missed measured ones by 0.5 eV on average, and was about as often too wide as too narrow.", "r²SCAN+U+rVV10 can choose the wrong magnetic order, or give one to a crystal that really has none."], "caution": "Some of these results are doubtful; see the notes after them.", "values": {"energy_to_exchange_two_nearby_atoms_eV": 2.14}, "structure": {"cell": {"a": 5.058, "b": 5.218, "c": 8.758}, "sites": [["Co", "2a", 0, 0, 0.0232], ["Mo", "2b", 0, 0.5, 0.6912], ["Te", "2b", 0, 0.5, 0.25], ["O", "4c", 0.1574, 0.7108, 0.5722], ["O", "4c", 0.2194, 0.3181, 0.1098], ["O", "4c", 0.2451, 0.8143, 0.2033]], "relaxed_in": "r²SCAN+U+rVV10 (U = 2.3 eV on Co and 2.7 eV on Mo)", "starting_structure": "a measured one from the Crystallography Open Database"}, "ground_state": {"method": "r²SCAN+U+rVV10", "program": "dft", "energy_above_hull_meV_per_atom": 12, "magnetic_order": "antiferromagnetic"}, "notes_on_the_results": {"notes": ["The cheapest pair is Co–Te (3.28 Å), whose exchange takes 2.14 eV.", "The mean distance to the atoms that were nearest to each site goes from 2.14 to 2.19 Å with Te on Co's site (6 O, which end at 1.95 to 2.45 Å) and from 2.00 to 2.07 Å with Co on Te's site (4 O, which end at 2.00 to 2.16 Å). The distances that shorten by 0.4 Å or more, to under 3.6 Å, are 1 Mo–O from 2.79 to 2.20 Å, 1 Co–Mo from 3.67 to 3.14 Å, 1 Co–O from 2.78 to 2.29 Å and 1 Co–Mo from 3.91 to 3.47 Å.", "The exchanged atoms' moments: Co +2.6 μB, against +2.6 on its own site. Each is counted in a sphere whose size follows the atom's shortest bond, so part of a change can come from that. The crystal's gap in r²SCAN+U+rVV10 is 2.72 eV, and the swap leaves no level deep in it, and no free electrons or holes. Its filled levels lie up to about 0.3 eV above the valence band.", "With a U, electrons can settle in several states. Those beside the swap weren't fully searched, and no start moved an electron between atoms, so a lower state may have been missed.", "A learned potential (PET-OMat) gave DFT its first guesses, and found no other low minimum by pushing the atoms around this pair, leaving aside any in which it goes back. Also relaxed: Co–Te (3.48 Å), 0.28 eV higher. Further pairs were relaxed only with that potential, which puts Mo–Te (3.67 Å), Mo–Te (3.86 Å), Co–Mo (3.91 Å) and Co–Mo (3.56 Å) higher, though it can misrank them."]}, "run_times": {"this_property": ["The learned potential PET-OMat, relaxations of a supercell with an antisite pair (72 atoms, 6 defect positions): 2.0 min on 16 vCPUs (AMD EPYC).", "r²SCAN+U+rVV10 relaxation in a fixed cell, 4 runs (72 atoms, 9 k-points, spin-polarised): from 1.9 min (5 steps) to 3.0 min (8 steps) on 16 vCPUs (AMD EPYC), summing to 9.7 min.", "r²SCAN+U+rVV10 single point, 4 runs (spin-polarised): from 14 s (18 atoms, 64 k-points) to 78 s (72 atoms, 9 k-points) on 16 vCPUs (AMD EPYC), summing to 4.0 min.", "r²SCAN+U+rVV10 single point (18 atoms, 36 k-points, spin-polarised): 31 s on 4 vCPUs (AMD EPYC).", "Together these used 4.2 vCPU-hours.", "Its runs, timed or not, include those on the perfect crystal."]}}